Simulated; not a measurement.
{"formula": "Zr3As", "space_group": "P4_2/n", "property": "relaxed structure and formation energy", "method": {"name": "r²SCAN", "program": "dft", "known_error": "On compounds other than oxides and halides in our tests, it missed measured formation enthalpies by 0.06 eV per atom and volumes by 1.6% on average. Its competing phases and elements may have used any of our builds. Put on one zero, their energies agreed within 0.13 meV per atom in nine of ten, but about one magnetic run in fifty ended in another state."}, "notes": ["A learned potential took the relaxation's first steps, and DFT finished it. No distortion of lower symmetry was looked for, except any that an order of spins or orbitals brings, so the crystal may be unstable against one.", "The hull is built from a list of measured and predicted phases of these elements, in the same method. Most of those were relaxed by a learned potential and then loosely by DFT, which in a few left the potential's cell as it was.", "In our tests the cohesive energies of 22 transition metals missed by 0.4 eV per atom on average, and a compound carries its elements' errors in proportion.", "The states at the Fermi level are averaged over about 0.1 eV.", "A label such as Zr1 counts that element's sites, in the structure's order.", "The formation energy is relative to ω-Zr (lower in r²SCAN than its usual form) and black As (not its usual form)."], "values": {"formation_energy_eV_per_atom": -0.834, "energy_above_hull_meV_per_atom": 0, "cohesive_energy_eV_per_atom": 5.82, "band_gap_eV": 0.0, "states_at_fermi_level_per_eV_per_atom": 0.68, "unenhanced_sommerfeld_coefficient_mJ_per_K2_per_mol_of_atoms": 1.6, "density_g_per_cm3": 6.97, "volume_Å3_per_atom": 20.77, "magnetic_order": "none", "dimensions_of_bonding": 3, "is_polar": false, "nearest_neighbours_Å": {"Zr–As": 2.75}, "neighbours": {"Zr1": "3 As (1 at 2.75, 1 at 2.86 and 1 at 2.92 Å) and 10 Zr at 3.06 to 3.48 Å", "Zr2": "4 As (2 at 2.81, 1 at 2.82 and 1 at 2.86 Å) and 8 Zr at 3.13 to 3.45 Å", "Zr3": "2 As at 2.79 and 2.84 Å and 12 Zr at 2.96 to 3.48 Å", "As": "9 Zr at 2.75 to 2.92 Å"}, "lowest_mixture_of_other_formulas": [{"formula": "Zr2As", "space_group": "Pnnm", "share_of_atoms": 0.75, "formation_energy_eV_per_atom": -1.047, "structure_is_by_analogy": true}, {"formula": "Zr", "share_of_atoms": 0.25}], "energy_above_that_mixture_meV_per_atom": -48}, "structure": {"origin_choice": 2, "cell": {"a": 11.022, "c": 5.471}, "sites": [["Zr", "8g", 0.0347, 0.5689, 0.2385], ["Zr", "8g", 0.1107, 0.2234, 0.0337], ["Zr", "8g", 0.1445, 0.6667, 0.7124], ["As", "8g", 0.0443, 0.2096, 0.5388]], "relaxed_in": "r²SCAN", "before_relaxation": {"source": "a calculated one from the Materials Project", "space_group": "P4_2/n", "origin_choice": 2, "cell": {"a": 11.022, "c": 5.471}, "sites": [["Zr", "8g", 0.0346, 0.5689, 0.2389], ["Zr", "8g", 0.1108, 0.2235, 0.0333], ["Zr", "8g", 0.1447, 0.6668, 0.713], ["As", "8g", 0.0442, 0.2096, 0.5384]]}}, "notes_on_the_results": {"notes": ["Through its 3 As, Zr1 shares edges with 3 Zr, and corners with 18 Zr (Zr–As–Zr 65 to 137°). Through its 4 As, Zr2 shares edges with 7 Zr, and corners with 18 Zr (Zr–As–Zr 68 to 149°). Through its 2 As, Zr3 shares corners with 16 Zr (Zr–As–Zr 65 to 146°).", "Another structure of this formula, one built by analogy with a form of Hf₃As, in space group C2/c, lies 8 meV per atom above the crystal.", "The relaxed crystal is itself among the listed phases, one from the Materials Project, and the Materials Project or the COD lists a sample in its space group.", "No lower state came from starting with parallel or opposed spins."]}, "run_times": {"relaxation_and_ground_state": ["The learned potential PET-MAD, first guess at the structure, which DFT may not use (32 atoms): 9 s on 4 vCPUs (Intel Xeon).", "r²SCAN single point, 10 runs (32 atoms): from 55 s (160 k-points) to 3.2 min (12 k-points, spin-polarised) on 4 vCPUs, summing to 18 min.", "r²SCAN single point, 3 runs (32 atoms, 72 k-points, spin-polarised, light settings): 3 to 4 s each on one H100 GPU, summing to 11 s.", "r²SCAN single point, 4 runs (light settings): from 15 s (32 atoms, 64 k-points) to 69 s (32 atoms, 72 k-points, spin-polarised) on 16 vCPUs, summing to 2.8 min.", "r²SCAN relaxation (32 atoms, 72 k-points, 6 steps): 57 s on 4 vCPUs (Intel Xeon 6975P-C).", "r²SCAN single point with band energies (32 atoms, 72 k-points, bands at 71 k-points): 4 s on one H100 GPU.", "Together these used 2.1 vCPU-hours and 14 s of an H100."]}}